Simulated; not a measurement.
{"formula": "TiNiRhSn", "space_group": "I-4m2", "property": "Mössbauer parameters", "of": {"nucleus": "119Sn"}, "method": {"name": "r²SCAN", "program": "dft", "known_error": "In our tests its isomer shifts missed 27 measured ones by 0.12 mm/s on average, and its splittings were typically a quarter off, and too large for tin(II)."}, "notes": ["The parameters are for atoms at rest. Velocities are for the γ ray of 23.87 keV. The splitting has the sign of eQVzz, for the excited level's tabulated quadrupole moment Q of −132 mb (Stone, IAEA, INDC(NDS)-0833, 2021).", "The hyperfine field rests on the calculated magnetic order, leaves out its orbital and dipolar parts, and isn't given as a value. At Sb in Pd₂MnSb it was 15% too large (Phys. Rev. C 13, OSTI 7362589).", "The isomer shift is against CaSnO₃ or SnO₂, from the density at the nucleus by a straight line that is fitted to the measured shifts of 27 sites. How well it ranks similar crystals hasn't been tested.", "Spin–orbit coupling is left out, which can move the gradients at and beside Sn. In our tests it moved some heavy elements' by next to nothing, and Bi's in Bi₂Se₃ by over half.", "The gradients are those of the magnetic state, whose order, uneven filling of the orbitals or slight distortion can give a site a gradient or an asymmetry that the structure's symmetry forbids.", "The remaining notes are on the crystal's structure and ground state.", "r²SCAN can give a metal moments that are too large, or that the real one lacks, and can choose the wrong order."], "structure": {"cell": {"a": 4.121, "c": 7.038}, "sites": [["Ti", "2a", 0, 0, 0], ["Ni", "2c", 0, 0.5, 0.25], ["Rh", "2d", 0, 0.5, 0.75], ["Sn", "2b", 0, 0, 0.5]], "relaxed_in": "r²SCAN", "starting_structure": "a calculated one from the Alexandria database"}, "values": {"sites": {"Sn": {"isomer_shift_mm_per_s": 1.27, "quadrupole_splitting_mm_per_s": -0.62, "Vzz_1e21_V_per_m2": 7.44, "asymmetry": 0, "Vzz_axis": "along c", "contact_hyperfine_field_T": null}}}, "ground_state": {"method": "r²SCAN", "program": "dft", "energy_above_hull_meV_per_atom": 68, "magnetic_order": "ferromagnetic"}, "notes_on_the_results": {"notes": ["At Sn the calculation gives a contact hyperfine field of +6.9 T, counted as positive along the crystal's net spin moment.", "By Löwdin's projections, Sn's valence shell holds 1.34 s and 3.22 p electrons, of which the p orbital along the axis of Vzz holds 1.04 electrons, and the two across it 1.09 each on average. These counts move charge from anions to cations, so they compare only between sites with like neighbours, and to about 0.03 electron. In our tests an imbalance of under 0.2 electron followed the gradient poorly. In a few test crystals an s electron was worth about +3.6 mm/s of shift, and a p electron −0.4."]}, "run_times": {"this_property": ["r²SCAN single point with electric field gradients, 2 runs (4 atoms, spin-polarised): 59 s (6,400 k-points) and 3.4 min (18,000 k-points) on 16 vCPUs (Intel Xeon).", "r²SCAN single point (4 atoms, 3,456 k-points, spin-polarised): 2.5 min on 4 vCPUs (Intel Xeon).", "Together these used 79 vCPU-minutes."]}}